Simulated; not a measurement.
{"formula": "MgZrSe2", "space_group": "P6_3/mmc", "property": "band gap", "method": {"name": "HSE06, without phonons or spin–orbit coupling, but for the values that name the coupling", "program": "dft", "known_error": "In our tests on 27 semiconductors to which it gave under 1 eV, HSE06 missed the measured gap by 0.2 eV on average."}, "notes": ["HSE06's band edges were sought on its k-mesh, at points where the ground state's bands lie at or near their edges, and where its own levels pointed to a narrower gap. So a place that symmetry doesn't fix is usually taken from those bands, and is only rough.", "Coordinates of k are in the reciprocal axes of the conventional cell."], "structure": {"cell": {"a": 3.738, "c": 13.397}, "sites": [["Mg", "2a", 0, 0, 0], ["Zr", "2b", 0, 0, 0.25], ["Se", "4f", "1/3", "2/3", 0.1203]], "relaxed_in": "r²SCAN", "starting_structure": "a calculated one from the Open Quantum Materials Database"}, "values": {"band_gap_eV": 0.68, "gap_type": "indirect", "valence_top_at": "H", "conduction_bottom_at": "near k = (0.14, 0.14, 0)", "least_direct_gap_eV": 1.27, "least_direct_gap_at": "near k = (0.12, 0, 0)", "band_gap_with_spin_orbit_eV": 0.65}, "ground_state": {"method": "r²SCAN", "program": "dft", "energy_above_hull_meV_per_atom": 82, "band_gap_eV": 0.51, "magnetic_order": "none"}, "notes_on_the_results": {"notes": ["The gap with spin–orbit coupling is HSE06's, less the 0.03 eV that the coupling takes from the gap in r²SCAN on this structure."]}, "run_times": {"this_property": ["HSE06 single point with band energies (8 atoms, 98 k-points, bands at 6 k-points): 24 s on 16 vCPUs (AMD EPYC).", "r²SCAN+SOC single point with band energies (8 atoms, 98 k-points, with a search for the band edges over many further k-points): 7 s on 16 vCPUs (AMD EPYC).", "Together these used 8.3 vCPU-minutes.", "Of these, the runs added for a study of the band edges with spin–orbit coupling (methods run: r²SCAN+SOC) used 1.9 vCPU-minutes.", "A calculation may also rest on runs that weren't added for it."]}}